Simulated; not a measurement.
{"formula": "La2Co2Si", "space_group": "C2/c", "property": "relaxed structure and formation energy", "method": {"name": "r²SCAN", "program": "dft", "known_error": "On alloys and other crystals with few anions or none in our tests, it missed measured formation enthalpies by 0.05 eV per atom and volumes by 1.5% on average. Its competing phases and elements may have used any of our builds. Put on one zero, their energies agreed within 0.13 meV per atom in nine of ten, but about one magnetic run in fifty ended in another state."}, "notes": ["The hull is built from a list of measured and predicted phases of these elements, in the same method. Most of those were relaxed by a learned potential and then loosely by DFT, which in a few left the potential's cell as it was.", "In our tests the cohesive energies of 22 transition metals missed by 0.4 eV per atom on average, and a compound carries its elements' errors in proportion.", "The states at the Fermi level are averaged over about 0.1 eV.", "The formation energy is relative to double hcp La, ferromagnetic fcc Co (lower in r²SCAN than its usual form) and diamond Si.", "r²SCAN puts the magnetic metals Cr, Fe and Co too low in energy beside many of their compounds, so one that has been made can seem unstable, most of all where that element is among its competing phases. In our tests, the formation energies of CoSb, Co₂P, Zr₂Co, HfCo₂, FeGe, FeSi and Cr₃Si lay about 0.1 to 0.2 eV per atom above measured ones, but those of Pt's alloys with Cr or Fe (CrPt₃, FePt, FePt₃ and Fe₃Pt) lay about as far below."], "caution": "Some of these results are doubtful; see the notes after them.", "structure": {"cell": {"a": 9.579, "b": 5.852, "c": 7.411, "beta": 109.06}, "sites": [["La", "8f", 0.1536, 0.1365, 0.163], ["Co", "8f", 0.1137, 0.3633, 0.5159], ["Si", "4e", 0, 0.6031, 0.25]], "relaxed_in": "r²SCAN", "before_relaxation": {"source": "a guess, made by putting other elements into a known structure and scaling its cell", "space_group": "C2/c", "cell": {"a": 9.57, "b": 5.383, "c": 7.881, "beta": 107.45}, "sites": [["La", "8f", 0.1457, 0.1574, 0.1499], ["Co", "8f", 0.1283, 0.3714, 0.5089], ["Si", "4e", 0, 0.6505, 0.25]]}}, "values": {"formation_energy_eV_per_atom": -0.277, "energy_above_hull_meV_per_atom": 136, "cohesive_energy_eV_per_atom": 4.67, "band_gap_eV": 0.0, "states_at_fermi_level_per_eV_per_atom": 0.3, "unenhanced_sommerfeld_coefficient_mJ_per_K2_per_mol_of_atoms": 0.71, "density_g_per_cm3": 7.17, "volume_Å3_per_atom": 19.63, "magnetic_order": "none", "dimensions_of_bonding": 3, "is_polar": false, "nearest_neighbours_Å": {"Co–Si": 2.34, "La–Co": 2.68}, "neighbours": {"La": "6 Co at 2.68 to 3.35 Å, 4 Si at 3.17 to 3.60 Å and 7 La at 3.48 to 4.04 Å", "Co": "2 Si at 2.34 and 2.37 Å (112° apart), 2 Co at 2.65 and 3.01 Å and 6 La at 2.68 to 3.35 Å", "Si": "4 Co (2 at 2.34 and 2 at 2.37 Å) and 6 La (2 at 3.17, 2 at 3.27 and 2 at 3.30 Å) [2 more La at 3.60 Å]"}, "shortest_distances_of_other_pairs_Å": {"Si–Si": 3.9}, "lowest_mixture_of_other_formulas": [{"formula": "LaCoSi", "space_group": "P4/nmm", "share_of_atoms": 0.6, "formation_energy_eV_per_atom": -0.642, "structure_is_from": "the Materials Project"}, {"formula": "LaCo", "space_group": "P6_3/mmc", "share_of_atoms": 0.4, "formation_energy_eV_per_atom": -0.07, "structure_is_from": "our own calculations"}], "energy_above_that_mixture_meV_per_atom": 136}, "notes_on_the_results": {"notes": ["DFT reaches this structure both by itself and after a learned potential has taken the relaxation's first steps. No distortion of lower symmetry was looked for, except any that an order of spins or orbitals brings, so the crystal may be unstable against one.", "Another structure of this formula, one from Alexandria in space group R-3m, lies 43 meV per atom below the crystal. That structure has a formation energy of −0.320 eV per atom and 23.0 Å³ per atom, and is listed with 5 atoms in its primitive cell. On its own mesh of k-points, that structure's gap is zero in r²SCAN.", "No lower state came from starting with parallel or opposed spins."]}, "run_times": {"relaxation_and_ground_state": ["The learned potential PET-OMat, first guess at the structure, which DFT may not use (10 atoms): 7 s on 4 vCPUs (Intel Xeon).", "r²SCAN single point, 4 runs (10 atoms): from 23 s (192 k-points, light settings) to 35 s (64 k-points, spin-polarised) on 4 vCPUs (Intel Xeon), summing to 1.8 min.", "r²SCAN single point, 8 runs: from 12 s (10 atoms, 192 k-points, spin-polarised, light settings) to 33 s (20 atoms, 90 k-points, spin-polarised, light settings) on 16 vCPUs, summing to 2.8 min.", "r²SCAN relaxation, 4 runs (10 atoms): from 7 s (72 k-points, 3 steps) to 21 s (75 k-points, spin-polarised, 9 steps) on 16 vCPUs, summing to 52 s.", "r²SCAN single point with band energies (10 atoms, 240 k-points, bands at 320 k-points): 11 s on 16 vCPUs (AMD EPYC).", "Together these used 69 vCPU-minutes."]}}